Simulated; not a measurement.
{"series": "A molecule breaks one of a surface atom's bonds (the etchant: H₂O; the surface: amorphous SiO₂ with 4.1 OH per nm²; the site: 1; the bond: to *O (a back bond); the atom's end groups: (OH)₂; the atom's bonds to the solid: 2; the earlier steps: 1 × H₂O)", "what_changes": "the proton's relay", "about": "These values are gathered from the members' own records, and the series may have further members that aren't given here. A pair of members is compared in the methods that have both. The methods disagree on it if two put it in opposite orders, each by more than any stated margin, and it's otherwise too close to tell if one is within that margin. Signs are counted likewise. A percentage is null where the mean size is within the margin. Agreement between methods doesn't show that they're right.", "quantities": [{"quantity": "the barrier from the lowest earlier minimum on the surface to the saddle, in eV", "methods_and_checks": ["Plane-wave PAW DFT on slabs in VASP 6.6.1, with no zero-point terms. A learned potential proposed the structures, r²SCAN+rVV10 converged them, and any other method is a single point on those. Where 17 saddles from the same search were set against experiments, mostly for small molecules on silicon and metals, r²SCAN+rVV10's energy from the gas was off by 0.38 eV on average (70% of their mean size), and too low in 16. Against seven measured activation energies of eliminations from silanes, halodisilanes and germanes in the gas, r²SCAN+rVV10 with zero-point terms was off by 0.18 eV on average (8%), and missed our mark on the changes between like reactions (0.28 eV off, or about 100% of their mean size). On those molecules ωB97M-V (7%) and CCSD(T) (5%) met our marks. The highest step of one atom's removal didn't predict the measured activation energies of eight whole etches of Si and SiO₂, and missed our mark. Three of those, all by halogens or their atoms, had a stage for which no path to a stable product was found, and the other five were off by 0.8 eV on average (about 80%). These checks, and any counts of repeated searches, are from calculations in our DFT code, another code. The quickest 26 of 28 steps that were searched afresh in both codes had the same sort of outcome, though in one a search found only a part of the path. Their r²SCAN+rVV10 barriers and other energies differed by a mean 0.018 eV (under 2%), and by at most 0.05 eV but for two reaction energies (0.13 and 0.28 eV), whose searches probably found different products. The other 2 weren't compared. RPBE has no dispersion term, so can put a state that dispersion binds, as it does a large adsorbed molecule, far too high. The methods' agreement is therefore also counted without it. A value “on a cluster” is a hybrid's on the slab, corrected to the named method on a cluster that is cut from it, and so isn't independent of that hybrid's."], "members": [{"member": "H₂O", "note": "Its own record lists a doubt.", "r²SCAN+rVV10": 1.38, "CCSD(T) on a cluster": 1.54, "HSE06-D3(BJ)": 1.51, "rev-vdW-DF2": 1.36, "RPBE": 1.71, "ωB97M-V on a cluster": 1.44}, {"member": "NH₃", "note": "Its own record lists a doubt.", "r²SCAN+rVV10": 1.11, "CCSD(T) on a cluster": 1.3, "HSE06-D3(BJ)": 1.23, "rev-vdW-DF2": 1.08, "RPBE": 1.25, "ωB97M-V on a cluster": 1.2}, {"member": "a group of the surface", "note": "Its own record lists a doubt.", "r²SCAN+rVV10": 1.87, "CCSD(T) on a cluster": 2.11, "HSE06-D3(BJ)": 1.97, "rev-vdW-DF2": 1.78, "RPBE": 1.99, "ωB97M-V on a cluster": 2.05}, {"member": "none", "note": "Its own record lists a doubt.", "r²SCAN+rVV10": 1.61, "CCSD(T) on a cluster": 1.82, "HSE06-D3(BJ)": 1.71, "rev-vdW-DF2": 1.56, "RPBE": 1.86, "ωB97M-V on a cluster": 1.73}], "agreement": {"margin": 0.03, "all methods but CCSD(T) on a cluster and RPBE and ωB97M-V on a cluster": {"on_each_member's_sign": {"agree": 4, "disagree": 0}, "on_each_pair's_order": {"agree": 6, "disagree": 0}}, "all methods": {"on_each_member's_sign": {"agree": 4, "disagree": 0}, "on_each_pair's_order": {"agree": 6, "disagree": 0}}, "HSE06-D3(BJ) against r²SCAN+rVV10": {"on_each_member's_sign": {"agree": 4, "disagree": 0}, "on_each_pair's_order": {"agree": 6, "disagree": 0}, "mean_difference": 0.112, "mean_absolute_difference_as_percent_of_the_mean_size": 7.5, "mean_absolute_difference_in_changes_between_members_as_percent_of_their_mean_size": 4.4}, "rev-vdW-DF2 against r²SCAN+rVV10": {"on_each_member's_sign": {"agree": 4, "disagree": 0}, "on_each_pair's_order": {"agree": 6, "disagree": 0}, "mean_difference": -0.0475, "mean_absolute_difference_as_percent_of_the_mean_size": 3.2, "mean_absolute_difference_in_changes_between_members_as_percent_of_their_mean_size": 9.2}, "CCSD(T) on a cluster against r²SCAN+rVV10": {"on_each_member's_sign": {"agree": 4, "disagree": 0}, "on_each_pair's_order": {"agree": 6, "disagree": 0}, "mean_difference": 0.2, "mean_absolute_difference_as_percent_of_the_mean_size": 13.4, "mean_absolute_difference_in_changes_between_members_as_percent_of_their_mean_size": 10.4}, "RPBE against r²SCAN+rVV10": {"on_each_member's_sign": {"agree": 4, "disagree": 0}, "on_each_pair's_order": {"agree": 6, "disagree": 0}, "mean_difference": 0.21, "mean_absolute_difference_as_percent_of_the_mean_size": 14.1, "mean_absolute_difference_in_changes_between_members_as_percent_of_their_mean_size": 29.5}, "ωB97M-V on a cluster against r²SCAN+rVV10": {"on_each_member's_sign": {"agree": 4, "disagree": 0}, "on_each_pair's_order": {"agree": 6, "disagree": 0}, "mean_difference": 0.112, "mean_absolute_difference_as_percent_of_the_mean_size": 7.5, "mean_absolute_difference_in_changes_between_members_as_percent_of_their_mean_size": 15.5}}}, {"quantity": "the largest rise on the whole way from the reactants to the products, any desorption included, in eV", "methods_and_checks": ["Plane-wave PAW DFT on slabs in VASP 6.6.1, with no zero-point terms. A learned potential proposed the structures, r²SCAN+rVV10 converged them, and any other method is a single point on those. Where 17 saddles from the same search were set against experiments, mostly for small molecules on silicon and metals, r²SCAN+rVV10's energy from the gas was off by 0.38 eV on average (70% of their mean size), and too low in 16. Against seven measured activation energies of eliminations from silanes, halodisilanes and germanes in the gas, r²SCAN+rVV10 with zero-point terms was off by 0.18 eV on average (8%), and missed our mark on the changes between like reactions (0.28 eV off, or about 100% of their mean size). On those molecules ωB97M-V (7%) and CCSD(T) (5%) met our marks. The highest step of one atom's removal didn't predict the measured activation energies of eight whole etches of Si and SiO₂, and missed our mark. Three of those, all by halogens or their atoms, had a stage for which no path to a stable product was found, and the other five were off by 0.8 eV on average (about 80%). These checks, and any counts of repeated searches, are from calculations in our DFT code, another code. The quickest 26 of 28 steps that were searched afresh in both codes had the same sort of outcome, though in one a search found only a part of the path. Their r²SCAN+rVV10 barriers and other energies differed by a mean 0.018 eV (under 2%), and by at most 0.05 eV but for two reaction energies (0.13 and 0.28 eV), whose searches probably found different products. The other 2 weren't compared. RPBE has no dispersion term, so can put a state that dispersion binds, as it does a large adsorbed molecule, far too high. The methods' agreement is therefore also counted without it. A value “on a cluster” is a hybrid's on the slab, corrected to the named method on a cluster that is cut from it, and so isn't independent of that hybrid's."], "members": [{"member": "H₂O", "note": "Its own record lists a doubt.", "r²SCAN+rVV10": 1.38, "CCSD(T) on a cluster": 1.54, "HSE06-D3(BJ)": 1.51, "rev-vdW-DF2": 1.36, "RPBE": 1.71, "ωB97M-V on a cluster": 1.44}, {"member": "NH₃", "note": "Its own record lists a doubt. It includes the relay's own desorption. In r²SCAN+rVV10 its surface after the step lies 0.26 eV above the lowest product found, so a better way to the gas may need up to that much less.", "r²SCAN+rVV10": 1.38, "CCSD(T) on a cluster": 1.39, "HSE06-D3(BJ)": 1.43, "rev-vdW-DF2": 1.35, "RPBE": 1.25, "ωB97M-V on a cluster": 1.36}, {"member": "a group of the surface", "note": "Its own record lists a doubt.", "r²SCAN+rVV10": 1.87, "CCSD(T) on a cluster": 2.11, "HSE06-D3(BJ)": 1.97, "rev-vdW-DF2": 1.78, "RPBE": 1.99, "ωB97M-V on a cluster": 2.05}, {"member": "none", "note": "Its own record lists a doubt.", "r²SCAN+rVV10": 1.61, "CCSD(T) on a cluster": 1.82, "HSE06-D3(BJ)": 1.71, "rev-vdW-DF2": 1.56, "RPBE": 1.86, "ωB97M-V on a cluster": 1.73}], "agreement": {"margin": 0.03, "all methods but CCSD(T) on a cluster and RPBE and ωB97M-V on a cluster": {"on_each_member's_sign": {"agree": 4, "disagree": 0}, "on_each_pair's_order": {"agree": 5, "disagree": 0, "too_close_to_tell": 1}}, "all methods": {"on_each_member's_sign": {"agree": 4, "disagree": 0}, "on_each_pair's_order": {"agree": 5, "disagree": 0, "too_close_to_tell": 1}}, "HSE06-D3(BJ) against r²SCAN+rVV10": {"on_each_member's_sign": {"agree": 4, "disagree": 0}, "on_each_pair's_order": {"agree": 5, "disagree": 0, "too_close_to_tell": 1}, "mean_difference": 0.095, "mean_absolute_difference_as_percent_of_the_mean_size": 6.1, "mean_absolute_difference_in_changes_between_members_as_percent_of_their_mean_size": 14.1}, "rev-vdW-DF2 against r²SCAN+rVV10": {"on_each_member's_sign": {"agree": 4, "disagree": 0}, "on_each_pair's_order": {"agree": 5, "disagree": 0, "too_close_to_tell": 1}, "mean_difference": -0.0475, "mean_absolute_difference_as_percent_of_the_mean_size": 3.0, "mean_absolute_difference_in_changes_between_members_as_percent_of_their_mean_size": 13.5}, "CCSD(T) on a cluster against r²SCAN+rVV10": {"on_each_member's_sign": {"agree": 4, "disagree": 0}, "on_each_pair's_order": {"agree": 5, "disagree": 0, "too_close_to_tell": 1}, "mean_difference": 0.155, "mean_absolute_difference_as_percent_of_the_mean_size": 9.9, "mean_absolute_difference_in_changes_between_members_as_percent_of_their_mean_size": 43.5}, "RPBE against r²SCAN+rVV10": {"on_each_member's_sign": {"agree": 4, "disagree": 0}, "on_each_pair's_order": {"agree": 5, "disagree": 0, "too_close_to_tell": 1}, "mean_difference": 0.143, "mean_absolute_difference_as_percent_of_the_mean_size": 13.3, "mean_absolute_difference_in_changes_between_members_as_percent_of_their_mean_size": 88.8}, "ωB97M-V on a cluster against r²SCAN+rVV10": {"on_each_member's_sign": {"agree": 4, "disagree": 0}, "on_each_pair's_order": {"agree": 5, "disagree": 0, "too_close_to_tell": 1}, "mean_difference": 0.085, "mean_absolute_difference_as_percent_of_the_mean_size": 6.1, "mean_absolute_difference_in_changes_between_members_as_percent_of_their_mean_size": 38.8}}}, {"quantity": "the saddle's energy from the gas, in eV", "methods_and_checks": ["Plane-wave PAW DFT on slabs in VASP 6.6.1, with no zero-point terms. A learned potential proposed the structures, r²SCAN+rVV10 converged them, and any other method is a single point on those. Where 17 saddles from the same search were set against experiments, mostly for small molecules on silicon and metals, r²SCAN+rVV10's energy from the gas was off by 0.38 eV on average (70% of their mean size), and too low in 16. Against seven measured activation energies of eliminations from silanes, halodisilanes and germanes in the gas, r²SCAN+rVV10 with zero-point terms was off by 0.18 eV on average (8%), and missed our mark on the changes between like reactions (0.28 eV off, or about 100% of their mean size). On those molecules ωB97M-V (7%) and CCSD(T) (5%) met our marks. The highest step of one atom's removal didn't predict the measured activation energies of eight whole etches of Si and SiO₂, and missed our mark. Three of those, all by halogens or their atoms, had a stage for which no path to a stable product was found, and the other five were off by 0.8 eV on average (about 80%). These checks, and any counts of repeated searches, are from calculations in our DFT code, another code. The quickest 26 of 28 steps that were searched afresh in both codes had the same sort of outcome, though in one a search found only a part of the path. Their r²SCAN+rVV10 barriers and other energies differed by a mean 0.018 eV (under 2%), and by at most 0.05 eV but for two reaction energies (0.13 and 0.28 eV), whose searches probably found different products. The other 2 weren't compared. RPBE has no dispersion term, so can put a state that dispersion binds, as it does a large adsorbed molecule, far too high. The methods' agreement is therefore also counted without it. A value “on a cluster” is a hybrid's on the slab, corrected to the named method on a cluster that is cut from it, and so isn't independent of that hybrid's."], "members": [{"member": "H₂O", "note": "Its own record lists a doubt.", "r²SCAN+rVV10": -0.07, "HSE06-D3(BJ)": 0.14, "rev-vdW-DF2": -0.02, "RPBE": 1.03, "ωB97M-V on a cluster": 0.12}, {"member": "NH₃", "note": "Its own record lists a doubt.", "r²SCAN+rVV10": -0.53, "CCSD(T) on a cluster": -0.22, "HSE06-D3(BJ)": -0.36, "rev-vdW-DF2": -0.48, "RPBE": 0.61, "ωB97M-V on a cluster": -0.33}, {"member": "a group of the surface", "note": "Its own record lists a doubt.", "r²SCAN+rVV10": 1.1, "CCSD(T) on a cluster": 1.44, "HSE06-D3(BJ)": 1.27, "rev-vdW-DF2": 1.06, "RPBE": 1.7, "ωB97M-V on a cluster": 1.35}, {"member": "none", "note": "Its own record lists a doubt.", "r²SCAN+rVV10": 0.85, "CCSD(T) on a cluster": 1.11, "HSE06-D3(BJ)": 0.99, "rev-vdW-DF2": 0.83, "RPBE": 1.5, "ωB97M-V on a cluster": 1.01}]}, {"quantity": "the adsorption energy, in eV", "methods_and_checks": ["Plane-wave PAW DFT on slabs in VASP 6.6.1, with no zero-point terms. A learned potential proposed the structures, r²SCAN+rVV10 converged them, and any other method is a single point on those. Where 17 saddles from the same search were set against experiments, mostly for small molecules on silicon and metals, r²SCAN+rVV10's energy from the gas was off by 0.38 eV on average (70% of their mean size), and too low in 16. Against seven measured activation energies of eliminations from silanes, halodisilanes and germanes in the gas, r²SCAN+rVV10 with zero-point terms was off by 0.18 eV on average (8%), and missed our mark on the changes between like reactions (0.28 eV off, or about 100% of their mean size). On those molecules ωB97M-V (7%) and CCSD(T) (5%) met our marks. The highest step of one atom's removal didn't predict the measured activation energies of eight whole etches of Si and SiO₂, and missed our mark. Three of those, all by halogens or their atoms, had a stage for which no path to a stable product was found, and the other five were off by 0.8 eV on average (about 80%). These checks, and any counts of repeated searches, are from calculations in our DFT code, another code. The quickest 26 of 28 steps that were searched afresh in both codes had the same sort of outcome, though in one a search found only a part of the path. Their r²SCAN+rVV10 barriers and other energies differed by a mean 0.018 eV (under 2%), and by at most 0.05 eV but for two reaction energies (0.13 and 0.28 eV), whose searches probably found different products. The other 2 weren't compared. RPBE has no dispersion term, so can put a state that dispersion binds, as it does a large adsorbed molecule, far too high. The methods' agreement is therefore also counted without it. A value “on a cluster” is a hybrid's on the slab, corrected to the named method on a cluster that is cut from it, and so isn't independent of that hybrid's."], "members": [{"member": "H₂O", "note": "Its own record lists a doubt.", "r²SCAN+rVV10": -1.46, "CCSD(T) on a cluster": -1.29, "HSE06-D3(BJ)": -1.37, "rev-vdW-DF2": -1.38, "RPBE": -0.67, "ωB97M-V on a cluster": -1.32}, {"member": "NH₃", "note": "Its own record lists a doubt.", "r²SCAN+rVV10": -1.63, "CCSD(T) on a cluster": -1.51, "HSE06-D3(BJ)": -1.59, "rev-vdW-DF2": -1.57, "RPBE": -0.64, "ωB97M-V on a cluster": -1.53}, {"member": "a group of the surface", "note": "Its own record lists a doubt.", "r²SCAN+rVV10": -0.77, "CCSD(T) on a cluster": -0.67, "HSE06-D3(BJ)": -0.7, "rev-vdW-DF2": -0.72, "RPBE": -0.28, "ωB97M-V on a cluster": -0.7}, {"member": "none", "note": "Its own record lists a doubt.", "r²SCAN+rVV10": -0.76, "CCSD(T) on a cluster": -0.71, "HSE06-D3(BJ)": -0.72, "rev-vdW-DF2": -0.73, "RPBE": -0.36, "ωB97M-V on a cluster": -0.72}], "agreement": {"margin": 0.03, "all methods but CCSD(T) on a cluster and RPBE and ωB97M-V on a cluster": {"on_each_member's_sign": {"agree": 4, "disagree": 0}, "on_each_pair's_order": {"agree": 5, "disagree": 0, "too_close_to_tell": 1}}, "all methods": {"on_each_member's_sign": {"agree": 4, "disagree": 0}, "on_each_pair's_order": {"agree": 4, "disagree": 0, "too_close_to_tell": 2}}, "HSE06-D3(BJ) against r²SCAN+rVV10": {"on_each_member's_sign": {"agree": 4, "disagree": 0}, "on_each_pair's_order": {"agree": 5, "disagree": 0, "too_close_to_tell": 1}, "mean_difference": 0.06, "mean_absolute_difference_as_percent_of_the_mean_size": 5.2, "mean_absolute_difference_in_changes_between_members_as_percent_of_their_mean_size": 5.5}, "rev-vdW-DF2 against r²SCAN+rVV10": {"on_each_member's_sign": {"agree": 4, "disagree": 0}, "on_each_pair's_order": {"agree": 5, "disagree": 0, "too_close_to_tell": 1}, "mean_difference": 0.055, "mean_absolute_difference_as_percent_of_the_mean_size": 4.8, "mean_absolute_difference_in_changes_between_members_as_percent_of_their_mean_size": 4.8}, "CCSD(T) on a cluster against r²SCAN+rVV10": {"on_each_member's_sign": {"agree": 4, "disagree": 0}, "on_each_pair's_order": {"agree": 5, "disagree": 0, "too_close_to_tell": 1}, "mean_difference": 0.11, "mean_absolute_difference_as_percent_of_the_mean_size": 9.5, "mean_absolute_difference_in_changes_between_members_as_percent_of_their_mean_size": 11.5}, "RPBE against r²SCAN+rVV10": {"on_each_member's_sign": {"agree": 4, "disagree": 0}, "on_each_pair's_order": {"agree": 4, "disagree": 0, "too_close_to_tell": 2}, "mean_difference": 0.667, "mean_absolute_difference_as_percent_of_the_mean_size": 57.8, "mean_absolute_difference_in_changes_between_members_as_percent_of_their_mean_size": 62.7}, "ωB97M-V on a cluster against r²SCAN+rVV10": {"on_each_member's_sign": {"agree": 4, "disagree": 0}, "on_each_pair's_order": {"agree": 5, "disagree": 0, "too_close_to_tell": 1}, "mean_difference": 0.0875, "mean_absolute_difference_as_percent_of_the_mean_size": 7.6, "mean_absolute_difference_in_changes_between_members_as_percent_of_their_mean_size": 10.0}}}, {"quantity": "the reaction energy, in eV", "methods_and_checks": ["Plane-wave PAW DFT on slabs in VASP 6.6.1, with no zero-point terms. A learned potential proposed the structures, r²SCAN+rVV10 converged them, and any other method is a single point on those. Where 17 saddles from the same search were set against experiments, mostly for small molecules on silicon and metals, r²SCAN+rVV10's energy from the gas was off by 0.38 eV on average (70% of their mean size), and too low in 16. Against seven measured activation energies of eliminations from silanes, halodisilanes and germanes in the gas, r²SCAN+rVV10 with zero-point terms was off by 0.18 eV on average (8%), and missed our mark on the changes between like reactions (0.28 eV off, or about 100% of their mean size). On those molecules ωB97M-V (7%) and CCSD(T) (5%) met our marks. The highest step of one atom's removal didn't predict the measured activation energies of eight whole etches of Si and SiO₂, and missed our mark. Three of those, all by halogens or their atoms, had a stage for which no path to a stable product was found, and the other five were off by 0.8 eV on average (about 80%). These checks, and any counts of repeated searches, are from calculations in our DFT code, another code. The quickest 26 of 28 steps that were searched afresh in both codes had the same sort of outcome, though in one a search found only a part of the path. Their r²SCAN+rVV10 barriers and other energies differed by a mean 0.018 eV (under 2%), and by at most 0.05 eV but for two reaction energies (0.13 and 0.28 eV), whose searches probably found different products. The other 2 weren't compared. RPBE has no dispersion term, so can put a state that dispersion binds, as it does a large adsorbed molecule, far too high. The methods' agreement is therefore also counted without it. A value “on a cluster” is a hybrid's on the slab, corrected to the named method on a cluster that is cut from it, and so isn't independent of that hybrid's. A relay comes back unchanged, so it can't change this energy. Any differences here only show which forms of the surface and the product each case's search found."], "members": [{"member": "H₂O", "note": "Its own record lists a doubt. It's to the lowest product found, which is at another bond or site than the path. The path's own is -0.33 eV in r²SCAN+rVV10. r²SCAN+rVV10 chose that product, and in RPBE the record's other one is lower. ", "r²SCAN+rVV10": -0.51, "HSE06-D3(BJ)": -0.42, "rev-vdW-DF2": -0.42}, {"member": "NH₃", "note": "Its own record lists a doubt. It's to the lowest product found, which is at another bond or site than the path. The path's own is -0.25 eV in r²SCAN+rVV10. r²SCAN+rVV10 chose that product, and in RPBE the record's other one is lower. ", "r²SCAN+rVV10": -0.51, "HSE06-D3(BJ)": -0.42, "rev-vdW-DF2": -0.42}, {"member": "a group of the surface", "note": "Its own record lists a doubt. It's to the lowest product found, which is at another bond or site than the path. The path's own is -0.35 eV in r²SCAN+rVV10. r²SCAN+rVV10 chose that product, and in RPBE the record's other one is lower. ", "r²SCAN+rVV10": -0.51, "HSE06-D3(BJ)": -0.42, "rev-vdW-DF2": -0.42}, {"member": "none", "note": "Its own record lists a doubt. It's to the lowest product found, which is at another bond or site than the path. The path's own is -0.26 eV in r²SCAN+rVV10. r²SCAN+rVV10 chose that product, and in RPBE the record's other one is lower. ", "r²SCAN+rVV10": -0.51, "HSE06-D3(BJ)": -0.42, "rev-vdW-DF2": -0.42}]}]}